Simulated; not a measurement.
{"formula": "Gd2PdSi3", "space_group": "P6/mmm", "property": "plasma frequency and Fermi velocity", "method": {"name": "r²SCAN", "program": "The DFT code and BoltzTraP2 26.3.1", "known_error": "In our tests on 28 metals, its plasma frequencies missed the measured ones by 13% in the median and were mostly too high, most of all in the magnets Fe and FeSn, at 1.7 and 2.6 times the measured."}, "notes": ["BoltzTraP2 interpolated the bands from 228 irreducible k-points. The sums over the Fermi surface are at 300 K, without spin–orbit coupling. The plasma frequency is Drude's, unscreened. All electrons are taken to have one mean free path λ, which isn't calculated. Correlations that make electrons heavier are left out.", "These are the figures of the magnetic order that is given, and can change much with that order.", "The remaining notes are on the crystal's structure and ground state.", "r²SCAN can choose the wrong magnetic order in a metal."], "caution": "The crystal's structure or ground state is in some doubt; see the notes after the results.", "structure": {"cell": {"a": 8.158, "c": 4.132}, "sites": [["Gd", "1a", 0, 0, 0], ["Gd", "3f", 0.5, 0, 0], ["Pd", "2d", "1/3", "2/3", 0.5], ["Si", "6m", 0.1659, 0.3318, 0.5]], "relaxed_in": "r²SCAN", "starting_structure": "a calculated one, made by putting other elements into a structure from the Materials Project or the Crystallography Open Database and relaxing it with the learned potential PET-OMat"}, "values": {"plasma_frequency_eV": 3.07, "rms_fermi_velocity_1e5_m_per_s": 4.41, "resistivity_times_mean_free_path_1e-16_ohm_m2": 24.1, "lowest_plasma_frequency_eV": 3.04, "highest_plasma_frequency_eV": 3.13, "resistivity_times_mean_free_path_along_best_axis_1e-16_ohm_m2": 22.2, "resistivity_times_mean_free_path_along_worst_axis_1e-16_ohm_m2": 25.2, "spin_polarisation_of_current_percent": 3}, "ground_state": {"method": "r²SCAN", "program": "dft", "energy_above_hull_meV_per_atom": 0, "magnetic_order": "ferrimagnetic", "kind_of_order_is_decided_in_this_method": false}, "notes_on_the_results": {"notes": ["The plasma frequency is 3.04 eV in the ab plane and 3.13 along c, with a root mean square of 3.07.", "The resistivity times λ is 25.2 × 10⁻¹⁶ Ω m² in the ab plane and 22.2 along c, with a harmonic mean of 24.1.", "The mean plasma frequency is 2.21 eV for the majority spin and 2.14 eV for the minority spin, which add in squares. In these sums the two spins have 0.19 and 0.18 states per eV and atom, with root-mean-square velocities of 4.44 and 4.38 × 10⁵ m/s. With one relaxation time, the current's spin polarisation is 3%, in favour of the majority spin.", "The remaining notes are on the crystal's structure and ground state.", "Learned potentials relaxed some other structures of this formula and put them higher, and DFT didn't calculate them, so one may still be lower.", "The magnetic order is undecided, since the lowest states are too close to rank with confidence."]}, "run_times": {"this_property": ["r²SCAN single point with band energies, 5 runs (12 atoms, 432 k-points, spin-polarised): from 11 s (bands at 42 k-points) to 50 s (bands at 320 k-points) on 16 vCPUs, summing to 2.8 min.", "BoltzTraP2, band interpolation and Boltzmann transport, 3 runs (12 atoms, 10 bands): from 6 s (42 irreducible k-points) to 7 s (228 irreducible k-points) on 4 vCPUs (AMD EPYC), summing to 19 s.", "Together these used 45 vCPU-minutes."]}}